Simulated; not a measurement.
{"formula": "MnCo3", "space_group": "I4/mmm", "property": "magnetocrystalline anisotropy and orbital moments", "method": {"name": "r²SCAN with spin–orbit coupling, in the projected form, by second variation, summed by tetrahedra", "program": "dft", "known_error": "On 20 ferromagnetic metals in our tests, given their measured structures and orders, it had the measured easy direction for 16 and the anisotropy constant within a factor of two for 10, but another order can reverse its sign. r²SCAN has no unique form for spins that can tilt. On 60 random magnets with small cells, in the DFT code but with smearing, older PAW data and coarser k-meshes, the spin–orbit part in its multicollinear form, which we trust less, differed from the projected form's by a median of 21%, and had the other sign for 6. In the projected form, second variation came within 10% of self-consistent runs for 56 of the 58 of those that had both."}, "notes": ["Spin–orbit coupling is added to the collinear state by second variation. In r²SCAN the spin moments within atomic spheres are Mn 3.54, Co1 1.95, Co2 1.93 μB. The magnetic atoms are taken to be those of Mn, Co1 and Co2.", "The anisotropy is for 0 K, and includes the dipolar energy. We haven't tested the orbital moments against measurements.", "An element's sites are numbered as they come in the structure.", "The remaining notes are on the crystal's structure and ground state.", "r²SCAN puts the magnetic metals Cr, Fe and Co too low in energy beside many of their compounds, so one that has been made can seem unstable, most of all where that element is among its competing phases.", "r²SCAN can give a metal moments that are too large, or that the real one lacks, and can choose the wrong order."], "values": {"anisotropy_constant_MJ_per_m3": -1.45, "anisotropy_energy_meV_per_magnetic_atom": -0.11, "easy_plane_at_right_angles_to": "c", "direction_is_clear_of_the_k_point_error": true, "field_that_turns_it_out_of_the_plane_T": 1.6, "spin_magnetisation_T": 2.26, "orbital_moments_μB": {"spins along c": {"Mn": 0.013, "Co1": 0.075, "Co2": 0.075}, "spins along a": {"Mn": 0.016, "Co1": 0.086, "Co2": 0.079}}}, "measured": ["Measured on Co0.75Mn0.25 (alloy, Fm-3m): saturation moment per atom 0.5 μB (magnetisation)."], "structure": {"cell": {"a": 3.581, "c": 7.314}, "sites": [["Mn", "2a", 0, 0, 0], ["Co", "2b", 0, 0, 0.5], ["Co", "4d", 0, 0.5, 0.25]], "relaxed_in": "r²SCAN", "starting_structure": "a calculated one from the Open Quantum Materials Database"}, "ground_state": {"method": "r²SCAN", "program": "dft", "energy_above_hull_meV_per_atom": 146, "magnetic_order": "ferromagnetic"}, "notes_on_the_results": {"notes": ["The spins lie in the plane at right angles to c. Along c they cost 0.106 meV per magnetic atom more, so K = −1.45 MJ/m³, to within about 0.02 from the k-points and how they are summed.", "In meV per magnetic atom, the energy along a less that along c is made of −0.105 from spin–orbit coupling in second variation with smearing, +0.000 from removing the smearing and −0.001 from the dipolar fields between the atoms (without a sample's shape). Half the change in each element's spin–orbit energy is Mn −0.015, Co −0.088. That splits what two elements cause together equally between them, and would add up to the first part if second order were exact.", "Orbital moments are means over a site's atoms, projected on orthogonalised (Löwdin) atomic orbitals, in second variation, and positive where parallel to the atom's spin.", "As a magnet it has no easy axis, and so no magnetic hardness.", "The dipolar part is summed over the spin density of the run without spin–orbit coupling. It leaves out each atom's field on itself, taking an atom to be all the points that lie nearest to it.", "In its projected form, r²SCAN sees the spin density only along the direction that is being tested, so a tilt of the spins away from that direction has no exchange field.", "The finest k-mesh has 6,912 points. The directions' energies are summed on it by tetrahedra, which have no smearing but converge more slowly with the k-mesh. The density, the spin and orbital moments and the elements' shares have a Gaussian smearing of 0.1 eV. The PAW data and the cutoff, of 561 eV, are the defaults of the DFT code."]}, "run_times": {"this_property": ["r²SCAN single point (4 atoms, 864 k-points, spin-polarised): 17 s on 4 vCPUs (Intel Xeon).", "NumPy and SciPy, dipolar sum over the spin density: 2 s on 4 vCPUs (Intel Xeon).", "r²SCAN single point with force-theorem magnetic anisotropy, continued from the converged state (4 atoms, 864 k-points, 6,912-point k-mesh for the non-self-consistent bands, spin-polarised): 1.9 min on 4 vCPUs (Intel Xeon).", "Together these used 8.9 vCPU-minutes."]}}